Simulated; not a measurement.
{"formula": "NaBa4B3N6", "space_group": "Im-3m", "property": "electric field gradients and quadrupole couplings", "method": {"name": "r²SCAN", "program": "dft", "known_error": "In our tests on 74 crystals, 83 quadrupole couplings of various elements lay typically 10% from the measured ones, and within 25% four times in five, though small ones can be far off."}, "notes": ["The gradients are for atoms at rest. Vzz is the tensor's principal value of largest size. A coupling is the size of eQVzz/h, for the isotope's tabulated quadrupole moment Q (Stone, IAEA, INDC(NDS)-0833, 2021).", "The remaining notes are on the crystal's structure and ground state.", "The gap in r²SCAN is typically 20 to 30% too narrow, by our tests."], "values": {"sites": {"Na": {"Vzz_1e21_V_per_m2": 0.0}, "Ba": {"Vzz_1e21_V_per_m2": -9.63, "asymmetry": 0.0, "isotope": "137Ba", "quadrupole_coupling_size_MHz": 55.0, "highest_NQR_line_MHz": 27.5}, "B": {"Vzz_1e21_V_per_m2": -3.4, "asymmetry": 0.0, "Vzz_axis": "along ⟨100⟩ (towards a neighbouring N)", "isotope": "11B", "quadrupole_coupling_size_MHz": 3.34, "highest_NQR_line_MHz": 1.67}, "N": {"Vzz_1e21_V_per_m2": -0.4, "asymmetry": 0.0, "isotope": "14N", "quadrupole_coupling_size_MHz": 0.2, "highest_NQR_line_MHz": 0.15}}}, "structure": {"cell": {"a": 7.913}, "sites": [["Na", "2a", 0, 0, 0], ["Ba", "8c", 0.25, 0.25, 0.25], ["B", "6b", 0, 0.5, 0.5], ["N", "12e", 0.3297, 0, 0]], "relaxed_in": "r²SCAN", "starting_structure": "a measured one from the Crystallography Open Database"}, "ground_state": {"method": "r²SCAN", "program": "dft", "energy_above_hull_meV_per_atom": 0, "magnetic_order": "none"}, "notes_on_the_results": {"notes": ["Among the atoms of B, Vzz lies along 3 different directions.", "By Löwdin's projections, B's p orbital along the axis of Vzz holds 0.81 electrons, and the two across it 0.68 each on average. These counts move charge from anions to cations, so they compare only between sites with like neighbours, and to about 0.03 electron. In our tests an imbalance of under 0.2 electron followed the gradient poorly."]}, "run_times": {"this_property": ["r²SCAN single point with electric field gradients (14 atoms, 6×6×6 k-mesh): 6 s on 4 vCPUs (AMD EPYC).", "r²SCAN single point (14 atoms, 6×6×6 k-mesh): 8 s on 4 vCPUs (AMD EPYC).", "Together these used 56 vCPU-seconds."]}}